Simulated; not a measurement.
{"material": "amorphous Al₅₃Y₃₉Si₈ oxide", "family": "amorphous high-κ oxides", "design": {"base": "Al", "second": "Y", "second_percent": 39, "third": "Si", "third_percent": 8, "fourth": null, "fourth_percent": 0, "nitrogen": 0}, "nominal_atomic_percent": {"Al": 20.87, "O": 60.63, "Si": 3.15, "Y": 15.35}, "method": "One cell of this glass, which learned potentials quenched from the melt and DFT then relaxed. One cell's values scatter about the glass's. Springs kept the hot anions from pairing. So fast a quench leaves more disorder than a real glass has, and the composition may really crystallise or unmix. VASP then calculated the cells in r²SCAN+rVV10 at one k-point, without spin. A cell counts as relaxed if no force is over 0.15 eV/Å. A learned potential proposes how the ions follow a strain or a field, and directions in which it slides are pinned. That can leave one cell's modulus a fifth too high. The moduli are Voigt's averages, an upper bound. Neighbours are counted within 1.32 times the cation's usual distance to its three nearest anions, and their means are over the cations. The mean bond length averages each kind of bond's median. The formation energy is from the elements' crystals and molecules, whose runs had their own cutoff and k-meshes, with no correction. The electrons' responses are plain r²SCAN's. The spectrum is of independent electrons on a finer mesh, with the empty bands raised by HSE06's shift. Tauc's line is fitted where α is 30,000 to 200,000 per cm, and no gap is given where it ends well below the cells' lowest transitions. The index is at 633 nm, from ε∞ in a finite field, with that spectrum's dispersion.", "check_against_measurements": {"summary": "Against measurements on dense films and bulk glasses of oxides and oxynitrides, this method's mean error, and its root-mean-square error in a change, were: density 1% low and 5% (45 cases); Young's modulus 18% low and 21% (29 cases); index 1% high and 3% (34 cases); dielectric constant κ 3% low and 37% (76 cases); Tauc gap 13% low and 23% (31 cases, and 1 with no value). Over amorphous materials of all sorts, they were 1% high and 2% for 50 bond lengths, and 1% high and 13% for 53 coordination numbers. No formation energy or thermal conductivity was compared.", "properties": {"density": {"bar": "met", "least_change_taken_as_resolved": "12%"}, "Young's modulus": {"bar": "missed, with an error in a change of 21% (23% among films), against a bar of 11% and 64% for predicting no change", "least_change_taken_as_resolved": "26%"}, "refractive index": {"bar": "missed, with an error in a change of 4.1% among films, against a bar of 3.5% and 19% for predicting no change", "least_change_taken_as_resolved": "7%"}, "dielectric constant κ": {"bar": "missed, with an error in a change of 37% (45% among films), against a bar of 15% and 90% for predicting no change", "least_change_taken_as_resolved": "57%"}, "Tauc gap": {"bar": "missed, with an error in a change of 23%, against a bar of 9% and 39% for predicting no change", "least_change_taken_as_resolved": "26%"}, "mean bond length": {"bar": "missed, with an error in a change of 2.7% among films, against a bar of 2% and 22% for predicting no change", "least_change_taken_as_resolved": "4%"}, "mean coordination number": {"bar": "missed, with an error in a change of 13% (15% among films), against a bar of 10% and 69% for predicting no change", "least_change_taken_as_resolved": "17%"}}}, "atoms_in_the_cell": {"Al": 21, "O": 60, "Si": 3, "Y": 15}, "density_g_per_cm3": 4.01, "youngs_modulus_gpa": 112.66, "mean_coordination": 5.41, "mean_bond_length_angstrom": 2.053, "formation_energy_ev_per_atom": -3.448, "static_dielectric_constant": 13.401, "refractive_index": 1.795, "tauc_gap_ev": 5.557, "bulk_modulus_gpa": 110.151, "shear_modulus_gpa": 42.368, "electronic_dielectric_constant": 3.157, "hse06_gap_between_levels_at_gamma_ev": 5.239, "failures": [], "structure_from_the_learned_potential": {"cubic_cell_side_angstrom": 10.709, "positions_angstrom": {"Al": [[9.881, 6.69, 2.295], [0.224, 5.663, 8.243], [10.526, 2.448, 8.191], [3.277, 9.061, 0.329], [7.297, 9.365, 9.645], [5.353, 2.232, 3.007], [8.492, 7.616, 7.35], [9.953, 7.671, 10.046], [3.71, 6.572, 4.277], [4.417, 0.071, 8.616], [0.252, 7.172, 5.586], [4.669, 0.804, 0.609], [1.729, 8.454, 2.873], [5.944, 9.42, 6.888], [5.319, 6.8, 6.359], [7.598, 7.868, 1.661], [4.796, 0.74, 5.246], [9.187, 0.292, 7.309], [3.393, 4.31, 1.893], [7.489, 2.619, 4.211], [1.026, 4.898, 3.15]], "O": [[5.824, 9.559, 8.73], [4.926, 6.162, 8.325], [8.563, 1.247, 3.843], [9.081, 3.141, 9.202], [4.194, 0.468, 3.511], [0.114, 4.145, 7.313], [3.94, 3.751, 7.617], [6.39, 3.997, 8.783], [5.987, 1.897, 4.703], [2.845, 1.144, 8.298], [1.66, 4.212, 1.397], [0.888, 0.456, 4.031], [3.487, 6.006, 5.934], [4.697, 9.811, 0.998], [5.999, 9.832, 5.024], [4.423, 8.309, 6.774], [5.453, 6.862, 4.49], [7.881, 0.15, 10.352], [2.982, 1.382, 0.527], [3.805, 2.922, 2.761], [0.851, 8.621, 4.522], [2.027, 9.563, 1.541], [6.452, 6.487, 1.91], [0.974, 2.621, 9.587], [2.987, 5.435, 3.166], [2.024, 5.428, 8.896], [3.587, 7.374, 10.708], [8.582, 7.215, 3.346], [10.402, 5.903, 9.999], [1.037, 2.027, 6.695], [9.106, 6.035, 7.762], [3.3, 1.798, 5.634], [10.07, 4.96, 2.325], [10.045, 10.459, 5.813], [7.413, 9.423, 2.553], [0.134, 1.221, 1.219], [9.09, 2.021, 6.901], [0.902, 7.04, 2.251], [4.904, 0.248, 6.931], [8.469, 3.838, 4.995], [6.139, 5.032, 6.419], [1.96, 10.258, 6.341], [8.413, 2.601, 1.093], [6.545, 3.628, 3.086], [10.362, 0.558, 8.574], [0.888, 8.287, 10.007], [6.863, 7.717, 6.704], [9.267, 7.707, 0.971], [7.766, 10.089, 6.961], [5.96, 1.523, 1.513], [1.189, 3.305, 3.997], [4.136, 4.606, 0.355], [3.139, 9.683, 9.398], [6.848, 8.091, 0.043], [0.93, 7.018, 7.19], [3.29, 8.1, 3.528], [8.772, 8.452, 8.927], [0.776, 5.766, 4.727], [5.068, 1.363, 9.686], [9.393, 7.877, 5.862]], "Si": [[0.798, 10.112, 5.221], [2.378, 1.108, 6.755], [5.274, 4.633, 7.774]], "Y": [[8.705, 0.6, 1.672], [2.139, 4.201, 6.041], [8.151, 9.387, 4.77], [3.078, 3.11, 9.584], [5.149, 9.24, 3.115], [2.145, 1.47, 2.604], [7.15, 2.253, 10.12], [1.741, 6.222, 0.189], [8.269, 4.131, 7.282], [10.242, 2.218, 4.965], [2.914, 7.554, 8.107], [10.249, 3.458, 0.466], [7.11, 5.566, 3.826], [1.17, 0.264, 10.112], [5.506, 6.351, 10.594]]}}, "structure_relaxed_by_dft": {"cubic_cell_side_angstrom": 10.683, "positions_angstrom": {"Al": [[9.863, 6.67, 2.278], [0.219, 5.643, 8.216], [10.501, 2.433, 8.174], [3.274, 9.027, 0.324], [7.28, 9.343, 9.624], [5.331, 2.202, 3.022], [8.459, 7.604, 7.325], [9.933, 7.647, 10.008], [3.689, 6.572, 4.265], [4.412, 0.073, 8.605], [0.222, 7.148, 5.557], [4.669, 0.808, 0.623], [1.715, 8.445, 2.852], [5.922, 9.386, 6.877], [5.285, 6.786, 6.355], [7.59, 7.846, 1.664], [4.793, 0.724, 5.234], [9.161, 0.275, 7.312], [3.404, 4.31, 1.887], [7.473, 2.613, 4.208], [1.034, 4.888, 3.136]], "O": [[5.807, 9.538, 8.716], [4.897, 6.148, 8.281], [8.534, 1.22, 3.854], [9.06, 3.136, 9.181], [4.22, 0.487, 3.482], [0.096, 4.127, 7.28], [3.934, 3.724, 7.583], [6.373, 4.012, 8.782], [5.979, 1.897, 4.722], [2.846, 1.143, 8.289], [1.672, 4.193, 1.391], [0.893, 0.445, 4.022], [3.469, 5.989, 5.915], [4.685, 9.786, 0.993], [5.978, 9.808, 5.012], [4.389, 8.299, 6.754], [5.428, 6.864, 4.48], [7.868, 0.157, 10.32], [2.984, 1.39, 0.533], [3.803, 2.926, 2.759], [0.829, 8.59, 4.497], [2.008, 9.544, 1.512], [6.425, 6.476, 1.912], [0.977, 2.619, 9.563], [2.972, 5.437, 3.147], [2.009, 5.402, 8.854], [3.588, 7.345, 0.002], [8.559, 7.199, 3.316], [10.366, 5.872, 9.977], [1.042, 2.015, 6.688], [9.081, 6.027, 7.745], [3.287, 1.772, 5.595], [10.057, 4.942, 2.307], [10.027, 10.432, 5.818], [7.404, 9.41, 2.544], [0.128, 1.221, 1.227], [9.063, 2.003, 6.894], [0.908, 7.018, 2.239], [4.876, 0.24, 6.918], [8.466, 3.824, 4.987], [6.122, 5.013, 6.386], [1.96, 10.211, 6.339], [8.388, 2.616, 1.106], [6.52, 3.616, 3.092], [10.342, 0.551, 8.565], [0.906, 8.235, 9.94], [6.82, 7.69, 6.721], [9.263, 7.71, 0.962], [7.734, 10.061, 6.948], [5.968, 1.51, 1.526], [1.193, 3.29, 3.984], [4.135, 4.596, 0.341], [3.139, 9.659, 9.375], [6.84, 8.068, 0.047], [0.901, 7.003, 7.162], [3.276, 8.096, 3.506], [8.749, 8.434, 8.902], [0.764, 5.744, 4.711], [5.067, 1.366, 9.671], [9.341, 7.864, 5.828]], "Si": [[0.797, 10.075, 5.214], [2.386, 1.094, 6.743], [5.26, 4.619, 7.743]], "Y": [[8.666, 0.607, 1.674], [2.132, 4.187, 6.034], [8.135, 9.416, 4.74], [3.083, 3.104, 9.561], [5.151, 9.206, 3.093], [2.13, 1.49, 2.605], [7.138, 2.265, 10.104], [1.744, 6.195, 0.18], [8.257, 4.117, 7.263], [10.218, 2.215, 4.963], [2.871, 7.556, 8.083], [10.227, 3.457, 0.465], [7.088, 5.556, 3.831], [1.179, 0.272, 10.102], [5.513, 6.324, 10.548]]}}, "run_times": ["melt and quench on the learned potential PET-MAD-S 1.6 (with VASP's single points, to correct its pressure), 6 runs (99 to 102 atoms): 4,190 to 6,581 s each on 4 vCPUs (AMD EPYC).", "r²SCAN+rVV10 relaxation in VASP, 6 runs (99 to 102 atoms): 273 to 802 s each on 16 vCPUs (AMD EPYC, Intel Xeon).", "r²SCAN response to a field in VASP, 4 runs (99 atoms): 896 to 1,174 s each on 16 vCPUs (AMD EPYC, Intel Xeon).", "r²SCAN+rVV10 force constants in VASP, 4 runs (99 atoms): 344 to 936 s each on 16 vCPUs (AMD EPYC, Intel Xeon).", "r²SCAN+rVV10 elastic constants in VASP, 6 runs (99 to 102 atoms): 558 to 1,536 s each on 16 vCPUs (AMD EPYC).", "HSE06 levels in VASP, 4 runs (99 atoms): 127 to 253 s each on 16 vCPUs (AMD EPYC).", "r²SCAN optical spectrum in VASP, 4 runs (99 atoms): 416 to 869 s each on 16 vCPUs (AMD EPYC, Intel Xeon)."]}